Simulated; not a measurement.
{"material": "amorphous SiO₂/largely crystalline HfO₂ with an oxide layer of 75% Gd and 25% Sr", "family": "dipole layers between amorphous silica and largely crystalline hafnia", "design": {"dopant": "Sr", "codopant": "Gd", "share": 75}, "added_cations_1e14_per_cm2": {"Gd": 5.44, "Sr": 1.81}, "method": "Learned potentials made this structure. NEP89 quenched the two films, and PET-MAD relaxed them, and then, with every mass set to 25 u, melted the middle of the stack at 5000 K, held it at 3200 K for 4.5 ps, cooled it to 1400 K in 9 ps and then to 100 K, and relaxed it. r²SCAN in VASP at 420 eV (PAW, Γ point, dipole correction) then relaxed it for up to 12 steps, towards 0.12 eV/Å. Atoms tagged 0 stayed where the potentials put them, and those tagged 2 moved as one body. A threshold shift is the vacuum step of a blank, which is the same stack with a layer of HfO₂, less this stack's. The learned potential is poor for open 4f shells, so it melted Y in place of Gd, and only the DFT relaxation tells the two apart. There Gd is trivalent, with its 4f electrons held in the core, so their levels are left out of the gap. Our DFT code has no PAW file of Eu, Gd or Yb with 4f in the core, so VASP calculated these cells. The undoped ones are our DFT code's.", "check_against_measurements": "This method missed its check: for six elements, differences between mean shifts were 0.32 V off, where 0.25 was allowed and predicting no change gives 0.44. That supports a large change's direction, and not its size. The other quantities are unchecked. Measured with Gd alone, in other stacks: about −0.35 V from a cap of unknown dose, though +0.11 V without the gate's silicon overlayer (Caraveo-Frescas et al., Applied Physics Letters, 2012). Measured with Sr alone, in other stacks: the most negative of five caps of unknown dose (Kirsch et al., Applied Physics Letters, 2008), whose shifts were 0.25 to 0.6 V in size (Sivasubramani et al., VLSI Symposium 2007).", "limits": "There is no silicon channel, gate metal or fixed charge, and the layer was put at the interface by hand. The potentials have no explicit long-range electrostatics. PET-MAD's energies favour large dipoles more than r²SCAN's do, so it probably exaggerates differences between layers. The slab's free faces can set its gap. The melt's height is fixed by an assumed volume for each oxide, which the added thickness mostly repeats.", "note": "This is one small glass. Its step scatters from glass to glass by 0.6 to 1.2 V, depending on the layer, so only the mean of many is a prediction. A state's shares are of its weight inside VASP's PAW spheres, and another division would give other shares.", "zero_of_the_shifts": "The blank only adds HfO₂ to HfO₂, which should shift nothing, yet its vacuum step lies 0.26 ± 0.05 V from that of the stack with no layer, for an unknown cause. So the zero of these shifts is unsure by about that much, and those from the blank were mostly more negative than the measured ones.", "threshold_shift_of_all_cells_V": {"mean": -0.618, "standard_error": 0.074, "cells": 128, "mean_from_the_stack_with_no_layer": -0.353}, "r2SCAN": {"vacuum_step_hafnia_less_silica_eV": -1.141, "slab_gap_eV": 4.311, "highest_filled_state_shares": {"O": 0.93, "Si": 0.0, "Hf": 0.07, "Gd": 0.0, "Sr": 0.0}, "lowest_empty_state_shares": {"O": 0.22, "Si": 0.0, "Hf": 0.64, "Gd": 0.12, "Sr": 0.02}, "threshold_shift_V": -0.684, "largest_force_left_eV_per_angstrom": 0.15, "dopants": {"Gd": {"effective_coordination_number": 5.35, "oxygen_bond_angstrom": 2.269, "share_of_its_oxygens_on_Si": 0.7, "share_of_its_oxygens_on_Hf": 0.35}, "Sr": {"effective_coordination_number": 7.1, "oxygen_bond_angstrom": 2.662, "share_of_its_oxygens_on_Si": 0.43, "share_of_its_oxygens_on_Hf": 0.71}}, "Si_O_Si_bridges": 39, "oxygens_on_one_Si": 18, "O_O_bonds": 0}, "structure_from_the_learned_potentials": {"cell_angstrom": [10.5, 10.5, 29.0], "elements": "O Si O O O O O O Si Si O O O Si O O O Si O O Si O O O Si Si O Si Si Si Si O O O O O O Si Si O Si O Si O O O O O Si Si O O O Si O O O Si O O Si O Si O O Si Si O O O O O Hf O O O Hf O O O O O O O O O Hf O Hf O O O O O O O Hf O O O O O Hf O Hf O O O Hf O Hf Hf Hf O O O Hf O Hf Hf O O O Hf Hf O Hf O Hf O O Hf O O O Hf O Hf Hf Hf O Hf O O O Gd O O Gd Sr O O O Gd O Sr O Gd Gd O O O Gd", "tags": "1100001100011111010100011011000110001000100101011100010010010101011010002121112222112222121221221112211112122222121211112112212221221111121221111111111111111111111", "positions_angstrom": [[8.498, 2.998, 11.756], [0.653, 1.302, 9.258], [7.84, 9.416, 5.67], [8.157, 5.403, 7.459], [1.144, 0.239, 5.916], [3.814, 4.537, 5.657], [8.148, 7.178, 12.068], [6.76, 0.888, 9.719], [5.002, 1.686, 6.192], [2.759, 5.348, 6.62], [5.724, 2.92, 5.446], [1.086, 0.909, 13.07], [4.863, 9.695, 10.386], [4.931, 0.34, 14.54], [4.653, 7.747, 12.292], [5.16, 10.226, 13.055], [7.448, 3.324, 8.968], [9.73, 3.76, 11.006], [1.737, 1.59, 8.039], [1.336, 0.45, 10.465], [8.158, 5.497, 5.832], [0.932, 2.723, 5.718], [3.029, 6.828, 6.038], [9.298, 4.857, 9.886], [8.429, 8.574, 11.236], [9.995, 9.21, 8.722], [9.755, 8.603, 10.227], [2.196, 0.599, 11.857], [6.322, 9.556, 6.236], [4.019, 7.942, 6.654], [8.679, 4.283, 8.509], [5.362, 5.608, 9.96], [9.142, 7.763, 14.356], [1.177, 5.092, 6.518], [6.14, 9.698, 7.854], [0.122, 8.522, 5.674], [0.324, 4.224, 12.058], [4.744, 5.787, 8.516], [5.435, 4.437, 5.901], [9.903, 0.354, 8.772], [8.123, 6.705, 13.65], [5.652, 0.36, 5.576], [0.051, 3.935, 6.296], [6.084, 4.49, 12.227], [9.838, 3.474, 7.691], [5.181, 2.98, 10.142], [8.956, 8.503, 7.71], [3.466, 0.899, 14.982], [1.974, 4.762, 15.538], [6.212, 2.287, 9.101], [4.578, 7.365, 8.09], [5.369, 8.294, 5.822], [9.338, 4.465, 5.342], [4.43, 9.265, 11.922], [8.583, 6.984, 5.431], [2.973, 9.179, 6.563], [10.456, 2.487, 10.162], [1.333, 9.26, 6.52], [5.412, 1.902, 7.737], [3.669, 4.708, 11.695], [9.041, 8.372, 6.088], [6.033, 1.536, 14.697], [1.845, 1.586, 6.419], [9.192, 2.842, 20.103], [5.596, 4.886, 7.463], [5.068, 4.356, 10.975], [6.219, 9.857, 9.492], [3.397, 1.702, 6.009], [8.528, 9.802, 12.298], [3.217, 5.222, 8.202], [0.969, 8.95, 8.077], [6.674, 5.241, 5.202], [6.583, 7.75, 23.372], [5.655, 4.528, 15.017], [0.039, 6.012, 23.745], [8.617, 8.595, 17.224], [7.637, 7.926, 18.871], [10.067, 3.715, 17.803], [2.481, 9.508, 23.792], [5.286, 9.499, 23.741], [2.799, 4.252, 21.968], [0.08, 4.264, 21.782], [6.372, 9.512, 18.966], [5.257, 4.888, 17.85], [2.482, 6.002, 23.786], [8.055, 0.754, 21.981], [6.581, 0.751, 23.368], [7.727, 9.504, 23.798], [3.407, 5.941, 18.308], [0.086, 0.755, 21.785], [7.161, 6.048, 19.516], [0.031, 2.515, 23.736], [2.805, 0.753, 21.977], [9.041, 1.954, 14.329], [5.336, 7.745, 21.783], [8.058, 7.758, 21.987], [8.411, 2.598, 18.272], [0.708, 5.777, 15.708], [7.58, 3.614, 16.645], [5.329, 4.25, 21.775], [2.475, 2.507, 23.787], [4.334, 0.602, 17.977], [5.425, 0.813, 19.727], [9.735, 6.039, 20.123], [2.39, 0.78, 19.442], [0.088, 7.769, 21.792], [2.887, 5.162, 14.281], [8.052, 4.259, 21.975], [3.92, 6.002, 22.258], [7.722, 2.504, 23.787], [9.17, 6.008, 22.271], [1.332, 4.256, 23.365], [10.32, 9.894, 18.006], [5.335, 0.746, 21.78], [0.516, 7.862, 17.846], [5.284, 5.995, 23.737], [4.917, 9.092, 17.511], [6.527, 2.595, 19.168], [0.563, 7.516, 19.809], [6.679, 5.646, 16.346], [5.28, 2.503, 23.734], [8.652, 6.021, 16.552], [1.181, 9.642, 19.638], [1.337, 7.758, 23.375], [1.332, 0.756, 23.37], [0.062, 9.63, 15.89], [3.921, 9.503, 22.264], [7.727, 6.001, 23.796], [9.165, 2.508, 22.262], [6.181, 7.442, 17.331], [0.037, 9.516, 23.756], [3.916, 2.504, 22.257], [6.688, 6.845, 14.46], [4.279, 5.763, 20.09], [3.925, 9.91, 20.14], [10.005, 7.459, 16.133], [3.454, 7.786, 17.686], [6.577, 4.252, 23.363], [0.336, 4.088, 19.675], [9.174, 9.508, 22.276], [2.806, 7.755, 21.98], [5.93, 4.611, 19.776], [1.41, 0.728, 17.607], [1.681, 5.803, 19.345], [8.867, 0.814, 17.675], [1.33, 0.903, 15.378], [2.813, 4.584, 16.899], [8.497, 5.115, 13.931], [9.608, 4.085, 15.626], [4.774, 2.764, 16.58], [7.237, 8.797, 10.152], [2.853, 9.652, 12.091], [5.389, 9.697, 15.664], [4.794, 5.963, 13.394], [4.039, 2.218, 20.123], [8.047, 10.129, 15.196], [9.241, 8.871, 19.74], [2.192, 3.575, 12.755], [7.146, 3.257, 13.683], [3.128, 1.879, 11.863], [1.478, 2.528, 19.774], [1.297, 3.296, 15.111], [9.552, 1.152, 12.306]]}, "structure_after_r2SCAN": {"cell_angstrom": [10.5, 10.5, 29.0], "elements": "O Si O O O O O O Si Si O O O Si O O O Si O O Si O O O Si Si O Si Si Si Si O O O O O O Si Si O Si O Si O O O O O Si Si O O O Si O O O Si O O Si O Si O O Si Si O O O O O Hf O O O Hf O O O O O O O O O Hf O Hf O O O O O O O Hf O O O O O Hf O Hf O O O Hf O Hf Hf Hf O O O Hf O Hf Hf O O O Hf Hf O Hf O Hf O O Hf O O O Hf O Hf Hf Hf O Hf O O O Gd O O Gd Sr O O O Gd O Sr O Gd Gd O O O Gd", "tags": "1100001100011111010100011011000110001000100101011100010010010101011010002121112222112222121221221112211112122222121211112112212221221111121221111111111111111111111", "positions_angstrom": [[8.65, 2.963, 11.688], [0.681, 1.283, 9.243], [7.84, 9.416, 5.67], [8.157, 5.403, 7.459], [1.144, 0.239, 5.916], [3.814, 4.537, 5.657], [8.256, 7.171, 11.999], [6.805, 0.894, 9.698], [5.002, 1.686, 6.192], [2.759, 5.348, 6.62], [5.724, 2.92, 5.446], [1.319, 0.991, 12.981], [4.902, 9.692, 10.321], [5.226, 0.272, 14.47], [4.821, 7.767, 12.247], [5.348, 10.241, 12.944], [7.448, 3.324, 8.968], [9.856, 3.784, 10.969], [1.737, 1.59, 8.039], [1.345, 0.402, 10.449], [8.158, 5.497, 5.832], [0.932, 2.723, 5.718], [3.029, 6.828, 6.038], [9.347, 4.86, 9.864], [8.496, 8.591, 11.222], [9.995, 9.21, 8.722], [9.819, 8.61, 10.225], [2.351, 0.594, 11.744], [6.322, 9.556, 6.236], [4.019, 7.942, 6.654], [8.679, 4.283, 8.509], [5.459, 5.63, 9.916], [9.49, 7.743, 14.196], [1.177, 5.092, 6.518], [6.14, 9.698, 7.854], [0.122, 8.522, 5.674], [0.456, 4.248, 12.016], [4.744, 5.787, 8.516], [5.435, 4.437, 5.901], [9.903, 0.354, 8.772], [8.391, 6.721, 13.57], [5.652, 0.36, 5.576], [0.051, 3.935, 6.296], [6.26, 4.429, 12.123], [9.838, 3.474, 7.691], [5.19, 2.994, 10.079], [8.956, 8.503, 7.71], [3.784, 0.903, 14.876], [2.343, 4.747, 15.45], [6.227, 2.277, 9.081], [4.578, 7.365, 8.09], [5.369, 8.294, 5.822], [9.338, 4.465, 5.342], [4.556, 9.27, 11.871], [8.583, 6.984, 5.431], [2.973, 9.179, 6.563], [10.589, 2.517, 10.123], [1.333, 9.26, 6.52], [5.412, 1.902, 7.737], [3.82, 4.752, 11.638], [9.041, 8.372, 6.088], [6.367, 1.429, 14.646], [1.845, 1.586, 6.419], [9.759, 2.793, 19.852], [5.596, 4.886, 7.463], [5.194, 4.361, 10.914], [6.268, 9.866, 9.472], [3.397, 1.702, 6.009], [8.613, 9.793, 12.308], [3.217, 5.222, 8.202], [0.969, 8.95, 8.077], [6.674, 5.241, 5.202], [7.165, 7.707, 23.09], [6.018, 4.523, 14.936], [0.622, 5.969, 23.463], [9.052, 8.575, 17.094], [8.124, 7.92, 18.728], [10.557, 3.702, 17.565], [3.064, 9.465, 23.51], [5.868, 9.456, 23.46], [3.382, 4.209, 21.686], [0.663, 4.22, 21.5], [6.902, 9.534, 18.767], [5.708, 4.826, 17.669], [3.064, 5.959, 23.504], [8.638, 0.71, 21.699], [7.164, 0.708, 23.086], [8.31, 9.461, 23.516], [3.928, 5.902, 18.138], [0.669, 0.712, 21.503], [7.701, 5.974, 19.254], [0.614, 2.472, 23.454], [3.388, 0.71, 21.695], [9.365, 1.955, 14.216], [5.919, 7.702, 21.501], [8.641, 7.714, 21.705], [8.936, 2.579, 18.05], [1.108, 5.8, 15.551], [8.013, 3.619, 16.489], [5.911, 4.206, 21.494], [3.058, 2.464, 23.505], [4.837, 0.594, 17.778], [5.982, 0.817, 19.467], [10.279, 6.016, 19.862], [2.897, 0.726, 19.257], [0.671, 7.726, 21.51], [3.247, 5.116, 14.189], [8.635, 4.216, 21.693], [4.502, 5.959, 21.977], [8.305, 2.461, 23.505], [9.753, 5.964, 21.989], [1.914, 4.213, 23.083], [10.782, 9.847, 17.87], [5.917, 0.703, 21.498], [0.941, 7.836, 17.647], [5.867, 5.952, 23.455], [5.328, 9.041, 17.447], [7.08, 2.57, 18.978], [1.142, 7.463, 19.566], [7.1, 5.63, 16.23], [5.863, 2.46, 23.452], [9.06, 6.034, 16.371], [1.723, 9.56, 19.441], [1.92, 7.714, 23.093], [1.915, 0.713, 23.088], [0.453, 9.579, 15.739], [4.504, 9.46, 21.982], [8.31, 5.958, 23.514], [9.748, 2.465, 21.98], [6.594, 7.413, 17.265], [0.62, 9.472, 23.474], [4.498, 2.46, 21.975], [7.003, 6.891, 14.443], [4.844, 5.75, 19.876], [4.48, 9.846, 19.852], [10.409, 7.461, 15.951], [3.861, 7.742, 17.551], [7.16, 4.209, 23.082], [0.875, 4.057, 19.404], [9.757, 9.465, 21.994], [3.389, 7.712, 21.698], [6.471, 4.557, 19.536], [1.856, 0.667, 17.478], [2.23, 5.762, 19.177], [9.369, 0.799, 17.456], [1.637, 0.921, 15.269], [3.198, 4.557, 16.797], [8.725, 5.126, 13.786], [9.974, 4.082, 15.376], [5.083, 2.744, 16.441], [7.307, 8.835, 10.142], [2.976, 9.649, 12.055], [5.657, 9.588, 15.55], [5.089, 5.974, 13.335], [4.586, 2.191, 19.88], [8.379, 10.108, 15.126], [9.733, 8.912, 19.573], [2.374, 3.545, 12.649], [7.381, 3.209, 13.61], [3.29, 1.857, 11.633], [2.045, 2.526, 19.496], [1.658, 3.296, 15.002], [9.758, 1.108, 12.188]]}, "run_times": ["melt and quench of 2 cells with the learned potential PET-MAD, 64 runs (163 atoms): 2,127 to 6,183 s each on 4 vCPUs (AMD EPYC, Intel Xeon).", "r²SCAN relaxation in VASP, 128 runs (163 atoms): 764 to 6,133 s each on 16 vCPUs (AMD EPYC, Intel Xeon).", "HSE06 single point in VASP, 4 runs (163 atoms): 1,410 to 1,821 s each on 16 vCPUs (AMD EPYC, Intel Xeon)."]}